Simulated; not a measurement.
{"step": "As• + HF → As–F + H", "site": "a dangling bond on As, backed by two Ga and one In", "place": "1.1 Å into the In₀.₅Ga₀.₅As from interface 2, the lower (110) face of In₀.₅Ga₀.₅As under Al₂O₃", "stack": "Al₂O₃ on In₀.₅Ga₀.₅As(110)", "series": ["a molecule that passivates one dangling bond and frees an H atom (at H120, a dangling bond on As, backed by two Ga and one In) in a stack of Al₂O₃ on In₀.₅Ga₀.₅As(110), by the molecule", "the step X• + HF → X–F + H (X is the site's own atom), at the dangling bonds in a stack of Al₂O₃ on In₀.₅Ga₀.₅As(110)"], "model": "The clean cell has 262 atoms and is 11.8 × 12.5 Å in the plane. It repeats 18 Å of In₀.₅Ga₀.₅As and 12 Å of amorphous Al₂O₃, with no vacuum. The cell is a periodic stack of 18 Å of In₀.₅Ga₀.₅As(110), at its own r²SCAN lattice in the plane, and 12 Å of amorphous Al₂O₃, of about 3.2 g/cm³. The alloy is ordered, with In and Ga in alternate (110) planes, and Ga in the outer ones. The channel's two faces have 8 Ga–O, 4 As–Al, 2 Ga–H and 2 As–H bonds. The film has just enough oxygen to close every shell. The learned potentials NEP89 and PET-MAD melted the film and cooled it over about 110 ps, with restraints that kept the faces' chosen bonds, the layers and a small dipole, and kept it from crystallising. It was chosen from several such quenches for a clean gap and a weak field in the channel, in r²SCAN. r²SCAN made and undid 12 defects in it, to let it settle, and relaxed its atoms and its period. A real interface has many local structures, and this is only one model. Its faces' As was allowed to bond to the film's metal but not to O, which sets a large dipole. Six As and two Ga atoms there are threefold. In HSE06 the film's bands, and probably its defects' levels with them, lie 1.5 eV lower against the channel than on a cation-terminated (001) face, and the barrier for electrons is 1.2 eV in place of 2.8. Measured barriers are nearer the latter.", "method": "Plane-wave PAW DFT, with waves that fade out about a cutoff of 510 eV and end at 561, the one k-point (¼, ¼, ¼) and 0.01 eV of Gaussian smearing. A model of springs sketched routes for this step, with its possible partners and the sides from which they meet. PET-MAD and another learned potential followed those, and proposed 1 route. The meta-GGA r²SCAN took a single point at each one's top, and relaxed the ends of each, with all atoms free in a fixed lattice.", "no_result": "No barrier could be calculated, as no route that was tried had both two stable ends and a converged band.", "each_route_in_r²SCAN": ["Its end relaxed to quite another structure."], "what_one_route's_ends_relaxed_to_in_r²SCAN": {"start": [{"atom": "F263", "bonds_angstrom": {"H264": 0.977}}, {"atom": "H264", "bonds_angstrom": {"F263": 0.977}}, {"atom": "As9", "bonds_angstrom": {"Ga8": 2.412, "Ga10": 2.485, "In19": 2.613}, "bond_angles_degrees": [103.1, 103.9, 111.3]}], "end": [{"atom": "F263", "bonds_angstrom": {"Ga8": 1.917}}, {"atom": "H264", "bonds_angstrom": {"As9": 1.499}}, {"atom": "As9", "bonds_angstrom": {"H264": 1.499, "Ga10": 2.487, "Ga8": 2.492, "In19": 2.645}, "bond_angles_degrees": [93.1, 99.4, 107.0, 109.7, 112.2, 130.6]}]}, "run_times": ["r²SCAN relaxation (262 atoms): 150 s on 16 vCPUs (AMD EPYC).", "r²SCAN single point with a search for lower states in the DFT code (262 atoms): 126 s on 32 vCPUs (AMD EPYC).", "sketches of the reaction's routes from a model of springs: 5 s on 2 vCPUs (AMD EPYC).", "searches for saddles and their ends with a learned potential, and not DFT (263 atoms): 127 s on one shared H100.", "search of the reaction's routes with the learned potential PET-MAD (263 atoms): 1,003 s on 16 vCPUs (AMD EPYC).", "r²SCAN single point (263 atoms): 162 s on 32 vCPUs (Intel Xeon).", "r²SCAN relaxation of a reaction's end in the DFT code, 2 runs (263 atoms): 722 to 1,241 s each on 32 vCPUs (Intel Xeon)."]}